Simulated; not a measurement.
{"formula": "CrMnFeSi", "space_group": "F-43m", "property": "magnetic ground state among collinear orders", "method": {"name": "r²SCAN", "program": "dft", "known_error": "On metals of V to Ni other than oxides and halides in our tests, it told rightly whether a magnet has a net moment or is an antiferromagnet in 82 of 96, made strong magnets' net moments 14% too large on average, and gave moments to 13 of 22 that have no magnetic order. Its competing phases and elements may have used any of our builds. Put on one zero, their energies agreed within 0.13 meV per atom in nine of ten, but about one magnetic run in fifty ended in another state."}, "notes": ["The moments are spins alone, and a site's is that within a sphere whose radius is about 0.4 of its atom's shortest bond.", "The polarisation is averaged over about 0.1 eV.", "r²SCAN puts the magnetic metals Cr, Fe and Co too low in energy beside many of their compounds, so one that has been made can seem unstable, most of all where that element is among its competing phases.", "r²SCAN can give a metal moments that are too large, or that the real one lacks, and can choose the wrong order."], "caution": "Some of these results are doubtful; see the notes after them.", "values": {"magnetic_order": "ferrimagnetic", "kind_of_order_is_decided_in_this_method": true, "net_moment_μB_per_formula_unit": 1.0, "magnetisation_T": 0.27, "site_moments_μB": {"Cr": 1.49, "Mn": -0.96, "Fe": 0.45}, "spin_polarisation_at_fermi_level_percent": 100, "whole_band_gap_of_the_insulating_spin_eV": 0.7, "list_of_orders": [{"order": "the ground state's order (spins opposed in all of the Cr–Mn pairs at 2.41 Å and none of the Cr–Cr pairs at 3.94 Å)", "energy_meV_per_magnetic_atom": 0}, {"order": "spins opposed in 2/3 of the Cr–Cr pairs at 3.94 Å (1.2 μB on Cr and no moment on Mn)", "energy_meV_per_magnetic_atom": 18.3}, {"order": "spins opposed in 3/4 of the Cr–Mn pairs at 2.41 Å and half of the Cr–Cr pairs at 3.94 Å (1.2 μB on Cr and 0.4 μB on Mn)", "energy_meV_per_magnetic_atom": 30}]}, "structure": {"cell": {"a": 5.568}, "sites": [["Cr", "4a", 0, 0, 0], ["Mn", "4c", 0.25, 0.25, 0.25], ["Fe", "4d", 0.75, 0.75, 0.75], ["Si", "4b", 0.5, 0.5, 0.5]], "relaxed_in": "r²SCAN", "starting_structure": "a calculated one from the Open Quantum Materials Database"}, "ground_state": {"method": "r²SCAN", "program": "dft", "energy_above_hull_meV_per_atom": 177}, "notes_on_the_results": {"notes": ["By their coarse meshes of k-points, the list's energies can be several meV off.", "Spins are opposed in all of the Cr–Mn pairs at 2.41 Å.", "This is the lowest state found from 16 collinear starts. The list's distances and energies, per Cr or Mn atom, are from rougher runs with fewer k-points, on the structure relaxed from parallel spins. Some spins of a parallel start turned over by themselves, so there is no relaxed parallel state to compare with. The list leaves out the state without moments, which lies at +123.", "It is a half-metal, with its gap in the minority spin."]}}